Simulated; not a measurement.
{"formula": "K2C3O3N3H", "space_group": "Cmcm", "property": "elastic stiffness", "method": {"name": "r²SCAN, from the stresses under strains of about 1% with the atoms relaxed, at 0 K", "program": "dft", "known_error": "In our tests of r²SCAN on semiconductors and insulators without moments, the bulk modulus was typically 6% from the measured one (167 crystals), and the shear modulus 4%, mostly too high (57)."}, "notes": ["The constants are the independent ones, in Voigt's notation, with x along a and y in the plane of a and b.", "The first three moduli are a polycrystal's, as Hill's means of Reuss's and Voigt's bounds, and they give the sound speeds and the Debye temperature. The hydrostatic bulk modulus is a single crystal's, in the limit of zero pressure. The minimum conductivity is Cahill's estimate of what vibrations alone would carry in the same solid fully disordered, at high temperature, and isn't the crystal's.", "Cahill's estimate counts every atom, as if the stiff vibrations within a molecule carried heat like the rest, so it may be far too high.", "An elastically stable crystal can still have unstable vibrations.", "The remaining notes are on the crystal's structure and ground state.", "The gap in r²SCAN is typically 20 to 30% too narrow, by our tests."], "caution": "Some of these results are doubtful; see the notes after them.", "structure": {"cell": {"a": 13.087, "b": 6.631, "c": 6.84}, "sites": [["K", "8e", 0.177, 0, 0], ["C", "4c", 0, 0.2455, 0.25], ["C", "8g", 0.0926, 0.5415, 0.25], ["O", "4c", 0, 0.0535, 0.25], ["O", "8g", 0.1726, 0.6467, 0.25], ["N", "4c", 0, 0.6402, 0.25], ["N", "8g", 0.0926, 0.3396, 0.25], ["H", "4c", 0, 0.794, 0.25]], "relaxed_in": "r²SCAN", "starting_structure": "a measured one from the Crystallography Open Database"}, "values": {"bulk_modulus_GPa": 34.3, "shear_modulus_GPa": 15.0, "young_modulus_GPa": 39.3, "poisson_ratio": 0.31, "elastically_stable": true, "elastic_constants_GPa": {"C11": 83.8, "C12": 24.7, "C13": 13.9, "C22": 137, "C23": 7.5, "C33": 39.3, "C44": 3.2, "C55": 10.4, "C66": 18.6}, "density_g_per_cm3": 2.3, "hydrostatic_bulk_modulus_GPa": 29.6, "bulk_modulus_bounds_GPa": [29.6, 39.1], "shear_modulus_bounds_GPa": [9.3, 20.7], "universal_anisotropy_index": 6.4, "bulk_over_shear_modulus": 2.29, "young_moduli_along_x_y_z_GPa": [75.3, 129, 36.9], "linear_compressibilities_along_x_y_z_per_TPa": [6.83, 4.87, 22.1], "longitudinal_sound_speed_km_per_s": 4.86, "transverse_sound_speed_km_per_s": 2.56, "mean_sound_speed_km_per_s": 2.86, "debye_temperature_K": 368, "minimum_lattice_thermal_conductivity_W_per_m_K": 1.0}, "ground_state": {"method": "r²SCAN", "program": "dft", "energy_above_hull_meV_per_atom": 0, "magnetic_order": "none"}, "notes_on_the_results": {"notes": ["The crystal is so anisotropic that its polycrystal's shear modulus, and what follows from that, is only a rough guide."]}, "run_times": {"this_property": ["r²SCAN relaxation in a fixed cell for the elastic constants, 7 runs (24 atoms, 72 k-points): from 9 s (2 steps) to 29 s (7 steps) on 16 vCPUs (AMD EPYC), summing to 2.2 min."]}}